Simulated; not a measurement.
{"formula": "C18H18O2", "space_group": "P-1", "property": "Bader charges", "method": {"name": "r²SCAN+rVV10, with Bader's analysis of the density", "program": "our DFT code", "known_error": "In our tests on over 100 crystals, our DFT code's and VASP's mean charges of an element differed by 0.01 e in the median, and by about 0.3 e at most, in perchlorates, where our DFT code's match a calculation with all the electrons."}, "notes": ["Sites are numbered by element in the order of the structure's list, and are given only where an element's atoms differ by 0.05 e or more.", "A Bader charge is not an oxidation state: in a salt it's usually smaller, and in an alloy it also counts how the atoms share the space.", "Our own script averages the atoms' charges, and gives any maximum of the density on a bond between two like atoms of a non-metal or metalloid to those atoms.", "The remaining notes are on the crystal's structure and ground state.", "In a crystal of molecules, the gap in r²SCAN+rVV10 was typically 35 to 45% narrower than by G₀W₀ in our tests."], "values": {"mean_charges_e": {"C": 0.09, "H": 0.05, "O": -1.2}, "charges_of_unlike_sites_e": {"C1": -0.02, "C2": -0.04, "C3": 1.01, "C4": -0.05, "C5": -0.03, "C6": -0.05, "C7": -0.03, "C8": -0.05, "C9": 0.04, "H1": 0.08, "H2": 0.04, "H3": 0.05, "H4": 0.06, "H5": 0.04, "H6": 0.07, "H7": -0.01, "H8": 0.04, "H9": 0.06}, "mean_basin_volumes_Å3": {"C": 9.8, "H": 6.3, "O": 18.2}}, "structure": {"cell": {"a": 5.681, "b": 7.368, "c": 8.149, "alpha": 94.88, "beta": 104.74, "gamma": 94.34}, "sites": [["C", "2i", 0.0112, 0.2168, 0.2317], ["C", "2i", 0.0376, 0.7562, 0.4814], ["C", "2i", 0.053, 0.2988, 0.7061], ["C", "2i", 0.1033, 0.2766, 0.4042], ["C", "2i", 0.2212, 0.8768, 0.8283], ["C", "2i", 0.2722, 0.8476, 0.5438], ["C", "2i", 0.3065, 0.3968, 0.7752], ["C", "2i", 0.3641, 0.9083, 0.7159], ["C", "2i", 0.3765, 0.4437, 0.9675], ["H", "2i", 0.1171, 0.2446, 0.142], ["H", "2i", 0.2346, 0.5166, 1.0053], ["H", "2i", 0.2849, 0.3492, 0.449], ["H", "2i", 0.2894, 0.9222, 0.9634], ["H", "2i", 0.3154, 0.5211, 0.7108], ["H", "2i", 0.3793, 0.8704, 0.4536], ["H", "2i", 0.3828, 0.3162, 0.0277], ["H", "2i", 0.4388, 0.3126, 0.7368], ["H", "2i", 0.4533, 0.0203, 0.2385], ["O", "2i", 0.0767, 0.7363, 0.1995]], "relaxed_in": "r²SCAN+rVV10", "starting_structure": "a measured one from the Crystallography Open Database"}, "ground_state": {"method": "r²SCAN+rVV10", "program": "our DFT code", "energy_above_hull_meV_per_atom": 152, "magnetic_order": "none"}, "notes_on_the_results": {"notes": ["The remaining notes are on the crystal's structure and ground state.", "Its volume ends 6% smaller than in the measured structure from which it began. The calculation leaves out thermal and zero-point expansion."]}, "run_times": {"this_property": ["Our DFT code, r²SCAN+rVV10 single point with Bader charges (38 atoms, 140 k-points): 19 s on 16 vCPUs (AMD EPYC)."]}}